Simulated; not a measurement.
{"formula": "CsLi2Cu2Br6", "space_group": "C2/m", "property": "relaxed structure and formation energy", "method": {"name": "r²SCAN+U+rVV10 (U = 3 eV on Cu)", "program": "dft", "known_error": "On oxides, oxysalts and halides of mono- and divalent Cu in our tests, each left out of the fit of its elements' energies, it missed measured formation enthalpies by 0.02 eV per atom on average. Its competing phases and elements may have used any of our builds. Put on one zero, their energies agreed within 0.13 meV per atom in nine of ten, but about one magnetic run in fifty ended in another state."}, "notes": ["DFT took every step of the relaxation. No distortion of lower symmetry was looked for, except any that an order of spins or orbitals brings, so the crystal may be unstable against one.", "The hull is built from a list of measured and predicted phases of these elements, in the same method. Most of those were relaxed by a learned potential and then loosely by DFT, which in a few left the potential's cell as it was.", "The energies of the metals with a U, and of O₂, F₂ and Cl₂, each have a shift that is fitted to measured formation enthalpies.", "The states at the Fermi level are averaged over about 0.1 eV.", "A label such as Br1 counts that element's sites, in the structure's order.", "The formation energy is relative to bcc Cs, bcc Li, Cu's fitted energy and solid Br₂.", "Our list of phases has no other structure of this formula, so none was compared.", "r²SCAN+U+rVV10 can choose the wrong magnetic order, or give one to a crystal that really has none."], "caution": "Some of these results are doubtful; see the notes after them.", "structure": {"cell": {"a": 13.235, "b": 5.241, "c": 8.169, "beta": 93.88}, "sites": [["Cs", "2a", 0, 0, 0], ["Li", "4i", 0.3678, 0, 0.5522], ["Cu", "4i", 0.2666, 0, 0.1694], ["Br", "4i", 0.1639, 0, 0.4011], ["Br", "4i", 0.2616, 0, 0.8691], ["Br", "4i", 0.4479, 0, 0.2782]], "relaxed_in": "r²SCAN+U+rVV10 (U = 3 eV on Cu)", "before_relaxation": {"source": "a calculated one from the Alexandria database", "space_group": "P-1", "cell": {"a": 6.841, "b": 6.946, "c": 8.934, "alpha": 104.83, "beta": 110.62, "gamma": 92.37}, "sites": [["Cs", "1a", 0, 0, 0], ["Li", "2i", 0.3559, 0.841, 0.5385], ["Cu", "2i", 0.4693, 0.5323, 0.2858], ["Br", "2i", 0.1329, 0.6201, 0.2462], ["Br", "2i", 0.2838, 0.1877, 0.5069], ["Br", "2i", 0.4046, 0.7609, 0.809]]}}, "values": {"formation_energy_eV_per_atom": -1.206, "energy_above_hull_meV_per_atom": 33, "band_gap_eV": 0.0, "states_at_fermi_level_per_eV_per_atom": 0.11, "unenhanced_sommerfeld_coefficient_mJ_per_K2_per_mol_of_atoms": 0.25, "density_g_per_cm3": 4.43, "volume_Å3_per_atom": 25.69, "magnetic_order": "antiferromagnetic", "kind_of_order_is_decided_in_this_method": false, "net_moment_μB_per_formula_unit": 0.0, "dimensions_of_bonding": 3, "is_polar": false, "nearest_neighbours_Å": {"Cu–Br": 2.4, "Li–Br": 2.54, "Cs–Br": 3.57}, "neighbours": {"Cs": "8 Br (4 at 3.57, 2 at 3.69 and 2 at 3.80 Å) and 2 Cu at 3.70 Å [4 more Br at 4.18 Å]", "Li": "6 Br at 2.54 to 3.03 Å [LiBr₆ octahedron, uneven bonds, angles 78 to 102°]", "Cu": "5 Br at 2.40 to 2.66 Å [CuBr₅ square pyramid]", "Br1": "1 Cu at 2.40 Å, 3 Li (2 at 2.68 and 1 at 2.89 Å) and 1 Cs at 3.80 Å", "Br2": "3 Cu (1 at 2.45 and 2 at 2.66 Å), 1 Li at 3.03 Å and 1 Cs at 3.69 Å", "Br3": "1 Cu at 2.50 Å, 2 Li at 2.54 and 2.72 Å and 2 Cs at 3.57 Å"}, "shortest_distances_of_other_pairs_Å": {"Li–Cu": 3.32, "Li–Li": 3.66, "Cu–Cu": 3.82}, "lowest_mixture_of_other_formulas": [{"formula": "LiBr", "space_group": "Fm-3m", "share_of_atoms": 0.364, "formation_energy_eV_per_atom": -1.736, "structure_is_from": "the Materials Project"}, {"formula": "CsCu2Br3", "space_group": "Cmcm", "share_of_atoms": 0.273, "formation_energy_eV_per_atom": -1.062, "structure_is_from": "the Materials Project"}, {"formula": "CsCuBr3", "space_group": "C222_1", "share_of_atoms": 0.227, "formation_energy_eV_per_atom": -1.125, "structure_is_from": "the Materials Project"}, {"formula": "CuBr2", "space_group": "C2/m", "share_of_atoms": 0.136, "formation_energy_eV_per_atom": -0.451, "structure_is_from": "the Materials Project"}], "energy_above_that_mixture_meV_per_atom": 33}, "notes_on_the_results": {"notes": ["The crystal's relaxation began in space group P-1 with 11 atoms in the primitive cell, and ended within 0.03 Å of the higher symmetry of space group C2/m.", "Through its 6 Br, Li shares edges with 3 Li and 3 Cu, and corners with 2 Li (Li–Br–Li 155°) and 2 Cu. Through its 5 Br, Cu shares edges with 3 Li and 2 Cu, and corners with 2 Li and 2 Cu (Cu–Br–Cu 160°). That count leaves out Cs.", "Started from a learned potential's guess instead, DFT relaxes the crystal into another form, which isn't clearly lower.", "The magnetic order is undecided, since the lowest states are too close to rank with confidence.", "Occupations of the d shells' natural orbitals, out of 1 for each spin, with U = 3 eV on Cu: Cu, majority 1.00 × 3, 0.99 × 2 and minority 1.00 × 3, 0.99, 0.77.", "The electrons with a U may settle in several states, and this is the lowest that a search found in this cell.", "Its Fermi level lies about 0.5 eV below a gap of about 3.4 eV, with 2 holes between them for every 22 atoms.", "The crystal comes out as a metal with its U, which suits insulators: a U favours moments, and an order of charges or orbitals that would open a gap can be missed."]}, "run_times": {"relaxation_and_ground_state": ["The learned potential PET-MAD, first guess at the structure, which DFT may not use (11 atoms): 15 s on 4 vCPUs (AMD EPYC).", "r²SCAN+U+rVV10 single point, 54 runs: from 5 s (22 atoms, 12 k-points, spin-polarised, light settings) to 1.7 min (22 atoms, 189 k-points, spin-polarised) on 16 vCPUs, summing to 16 min.", "r²SCAN+U+rVV10 single point, 3 runs (11 atoms, light settings): from 19 s (60 k-points) to 21 s (24 k-points, spin-polarised) on 4 vCPUs (Intel Xeon), summing to 60 s.", "r²SCAN+U+rVV10 search for the lowest filling of the orbitals, 4 runs (spin-polarised, light settings): from 25 s to 2.8 min (both of those: 11 atoms, 12 k-points) on 4 vCPUs (Intel Xeon), summing to 7.0 min.", "r²SCAN+U+rVV10 relaxation, 12 runs: from 5 s (11 atoms, 60 k-points, spin-polarised, 3 steps) to 1.9 min (11 atoms, 400 k-points, spin-polarised, 5 steps) on 16 vCPUs, summing to 9.8 min.", "r²SCAN+U+rVV10 relaxation, 3 runs (22 atoms, spin-polarised): from 8.8 min (160 k-points, 2 steps) to 19 min (80 k-points, 8 steps) on 32 vCPUs (Intel Xeon), summing to 41 min.", "r²SCAN+U+rVV10 single point (22 atoms, 160 k-points, spin-polarised): 6.7 min on 32 vCPUs (Intel Xeon).", "r²SCAN+U+rVV10 single point with band energies (22 atoms, 200 k-points, bands at 259 k-points, spin-polarised): 2.7 min on 16 vCPUs (Intel Xeon).", "Together these used 34 vCPU-hours."]}}